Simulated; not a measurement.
{"formula": "ZnP2O6", "space_group": "Cc", "property": "surface energy and band edges", "of": {"face": "(1 1 -1)", "terminations": ["O (out of PO), with P (out of PO2) at 1.00 Å, O at 1.64 Å and Zn at 1.92 Å beneath it as cut", "ZnO, with 2 O (out of PO2) at 0.84 Å, O at 1.02 Å, P at 1.12 Å, 2 O at 1.31 Å, O at 1.47 Å, P (out of PO) at 1.80 Å and O at 2.02 Å beneath it as cut"]}, "method": {"name": "r²SCAN on a slab", "program": "dft"}, "notes": ["The cut isn't flat, but goes round some atoms.", "The cut breaks 7.6 Zn–O (1.91 to 1.96 Å) and 1.1 P–O (1.61 Å) bonds per nm², for the two new faces together.", "The slab's two sides differ, so its energy and stress are their means, and any pair of numbers is in the order of the terminations.", "The slab is bare and stoichiometric. A learned potential (PET-OMat) chose its cut.", "The remaining notes are on the crystal's structure and ground state.", "A real form can lie above another if it is made at high pressure or temperature. DFT can also misrank two forms, as r²SCAN puts rutile above anatase, and hcp Co above bcc.", "The gap in r²SCAN is typically 20 to 30% too narrow, by our tests."], "caution": "Some of these results are doubtful; see the notes after them.", "values": {"mean_surface_energy_J_per_m2": null, "ionisation_energy_eV": null, "electron_affinity_eV": null}, "structure": {"cell": {"a": 7.658, "b": 7.628, "c": 16.346, "beta": 92.07}, "sites": [["Zn", "4a", 0, 0.0993, 0], ["Zn", "4a", 0.0896, 0.1937, 0.2155], ["P", "4a", 0.176, 0.2105, 0.7435], ["P", "4a", 0.1893, 0.4806, 0.3554], ["P", "4a", 0.4108, 0.0176, 0.9727], ["P", "4a", 0.4153, 0.2705, 0.108], ["O", "4a", 0.0016, 0.4328, 0.3895], ["O", "4a", 0.0361, 0.3027, 0.6817], ["O", "4a", 0.1177, 0.0316, 0.7657], ["O", "4a", 0.1542, 0.3242, 0.8235], ["O", "4a", 0.2195, 0.3607, 0.2857], ["O", "4a", 0.2204, 0.0371, 0.9563], ["O", "4a", 0.2331, 0.2084, 0.1201], ["O", "4a", 0.3212, 0.4926, 0.4238], ["O", "4a", 0.3515, 0.2314, 0.7088], ["O", "4a", 0.4501, 0.4618, 0.0974], ["O", "4a", 0.478, 0.1515, 0.506], ["O", "4a", 0.4881, 0.1711, 0.0307]], "relaxed_in": "r²SCAN", "starting_structure": "a measured one from the Crystallography Open Database", "slab": {"atoms": 108, "thickness_A": 15.5, "surface_cell": {"a": 5.4, "b": 17.08, "gamma": 88.7}}}, "ground_state": {"method": "r²SCAN", "program": "dft", "energy_above_hull_meV_per_atom": 15, "magnetic_order": "none"}, "notes_on_the_results": {"notes": ["As cut, the slab has an electric field inside, from a polar cut or from charge that passes between its sides, and it wasn't relaxed. Another termination of this face needn't have one. Such a field tilts a slab's levels, and makes its energy depend on its thickness. So its figures are unreliable, and none is given as a value.", "The remaining notes are on the crystal's structure and ground state.", "The crystal lies 15 meV per atom above another structure of this formula, a measured one (COD 1007095) in space group C2/c."], "on_the_method": {"known_error": "None applies, since it gives no value."}}, "run_times": {"this_property": ["The learned potential PET-OMat, first guess at the structure, which DFT may not use (36 atoms): 17 s on 4 vCPUs (AMD EPYC).", "The learned potential PET-OMat, screening and relaxations of candidate slabs, 5 runs: from 4.5 min (at most 128 atoms, 1 face) to 14 min (at most 128 atoms, 13 faces) on 16 vCPUs, summing to 43 min.", "r²SCAN single point, 17 runs: from 15 s (36 atoms, 40 k-points) to 10 min (180 atoms, 32 k-points, cell with vacuum) on 16 vCPUs, summing to 50 min.", "r²SCAN relaxation in a fixed cell, 3 runs (3 k-points, cell with vacuum): from 52 s (108 atoms, 8 steps) to 2.5 min (180 atoms, 10 steps) on 16 vCPUs (AMD EPYC), summing to 4.4 min.", "r²SCAN single point with band energies (180 atoms, 6 k-points, bands at 14 k-points, cell with vacuum): 5.5 min on 16 vCPUs (AMD EPYC).", "r²SCAN single point with band energies, 2 runs (36 atoms, bands at 1 k-point): 19 s (16 k-points) and 20 s (15 k-points) on 4 vCPUs (AMD EPYC).", "HSE06 single point with band energies (36 atoms, 15 k-points, bands at 1 k-point): 28 s on 16 vCPUs (AMD EPYC).", "HSE06 single point (108 atoms, 2 k-points, cell with vacuum): 1.9 min on 16 vCPUs (AMD EPYC).", "Together these used 28 vCPU-hours.", "These runs were for 5 cuts of its faces together."]}}